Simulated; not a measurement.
{"formula": "PuPd2Si2", "space_group": "I4/mmm", "property": "Bader charges", "method": {"name": "r²SCAN, with Bader's analysis of the density", "program": "our DFT code", "known_error": "In our tests on over 100 crystals, our DFT code's and VASP's mean charges of an element differed by 0.01 e in the median, and by about 0.3 e at most, in perchlorates, where our DFT code's match a calculation with all the electrons."}, "notes": ["A Bader charge is not an oxidation state: in a salt it's usually smaller, and in an alloy it also counts how the atoms share the space.", "Our own script averages the atoms' charges, and gives any maximum of the density on a bond between two like atoms of a non-metal or metalloid to those atoms.", "Electrons between the atoms, as in an electride, count as an atom's unless the density has a maximum there.", "The values leave out spin–orbit coupling.", "The remaining notes are on the crystal's structure and ground state.", "A partly filled 5f shell has several states in r²SCAN, and a calculation can end in one that is up to 0.1 eV per atom above the lowest, with another gap and another ranking of the magnetic orders. In our tests, r²SCAN's volumes for metals with moments on plutonium ran from 6% too small to 10% too large.", "The ground state's moments on plutonium are the spins alone, without the orbital moments that spin–orbit coupling brings. The real moments on plutonium, and their order, may be quite different, and in many such metals they vanish.", "DFT can miss strong correlation in the 5f bands of plutonium, so the real states at the Fermi level may be quite different.", "r²SCAN can give a metal moments that are too large, or that the real one lacks, and can choose the wrong order."], "caution": "The crystal's structure or ground state is in some doubt; see the notes after the results.", "values": {"mean_charges_e": {"Pu": 1.49, "Pd": -0.74, "Si": -0.01}, "mean_basin_volumes_Å3": {"Pu": 20.1, "Pd": 18.1, "Si": 15.0}}, "structure": {"cell": {"a": 4.138, "c": 10.077}, "sites": [["Pu", "2a", 0, 0, 0], ["Pd", "4d", 0, 0.5, 0.25], ["Si", "4e", 0, 0, 0.3843]], "relaxed_in": "r²SCAN", "starting_structure": "a calculated one from the Materials Project"}, "ground_state": {"method": "r²SCAN", "program": "our DFT code", "energy_above_hull_meV_per_atom": 0, "magnetic_order": "antiferromagnetic"}, "notes_on_the_results": {"notes": ["The remaining notes are on the crystal's structure and ground state.", "In its magnetic order, a distortion strains the crystal by up to 0.3% and shifts atoms by up to 0.03 Å, which is averaged out in the structure that is given.", "Spin–orbit coupling takes the ground state's density of states at the Fermi level from 0.85 to 0.67 per eV per atom. So large a change may come from a sharp peak, and is then unreliable."]}, "run_times": {"this_property": ["Our DFT code, r²SCAN single point with Bader charges (10 atoms, 480 k-points, spin-polarised): 53 s on 16 vCPUs (AMD EPYC)."]}}